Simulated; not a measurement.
{"formula": "TbN", "space_group": "Fm-3m", "property": "relaxed structure and ground state", "method": {"name": "vdW-DF2", "program": "VASP 6.6.1", "in_general": "The crystal is relaxed with density functional theory in VASP, a plane-wave PAW code, using vdW-DF2, a nonlocal van der Waals functional, with spin. DFT starts from a learned potential's guess (PET-MAD or PET-OMat) where that lies near the starting structure, and from the starting structure too where the guess goes far. A few collinear magnetic orders are tried wherever a moment survives, and the relaxation keeps the starting symmetry unless such an order lowers it. All this is at 0 K, for perfectly ordered crystals, without zero-point energy, spin–orbit coupling or a Hubbard U. VASP gives the energies, forces and stresses, and our own optimiser moves the atoms and the cell, with the stress corrected for the finite cutoff.", "caveats": ["Holding 4f in the core can leave false steps in formation energy against La and Lu, which keep it in the valence. We haven't measured them in vdW-DF2. A frozen 4f shell overstates the lanthanides' contraction. In our r²SCAN tests against measured cells, insulators' volumes were typically 2% too large with Pr or Nd and 1 to 2% too small with Dy to Tm, against 0.5% too large with Y, La or Lu.", "Our PAW files hold the 4f electrons of Tb in the core, as those of a trivalent ion, so its 4f moments and levels are left out unless a method treats that shell by name."]}, "notes": ["Tb is calculated as trivalent, with its 4f electrons held in the core, so their moment and levels are left out.", "Holding 4f in the core can leave false steps in formation energy against La and Lu, which keep it in the valence. We haven't measured them in vdW-DF2. A frozen 4f shell overstates the lanthanides' contraction. In our r²SCAN tests against measured cells, insulators' volumes were typically 2% too large with Pr or Nd and 1 to 2% too small with Dy to Tm, against 0.5% too large with Y, La or Lu."], "values": {"volume_Å3_per_atom": 15.98, "density_g_per_cm3": 8.99, "formation_energy_eV_per_atom": -1.754, "band_gap_eV": 0.26, "least_direct_gap_eV": 0.57, "magnetic_order_without_4f_moments": "none"}, "structure": {"cell": {"a": 5.037}, "sites": [["Tb", "4a", 0, 0, 0], ["N", "4b", 0.5, 0.5, 0.5]], "relaxed_in": "vdW-DF2", "starting_structure": "a measured one from the Crystallography Open Database", "before_relaxation": {"space_group": "Fm-3m", "cell": {"a": 4.933}, "sites": [["Tb", "4a", 0, 0, 0], ["N", "4b", 0.5, 0.5, 0.5]]}}, "measured": ["Measured at an unlisted temperature: a = 4.933 Å (Wyckoff, Crystal Structures, volume 1, 1963; COD 9008735). The relaxed volume is 6.5% larger."], "notes_on_the_results": {"notes": ["Relaxed TbN: space group Fm-3m, 2 atoms in the primitive cell, 15.98 Å³ per atom, 8.99 g/cm³", "Neighbours: Tb has 6 N at 2.52 Å and 12 Tb at 3.56 Å [TbN₆ octahedron]. N has 6 Tb at 2.52 Å.", "Formation energy: −1.754 eV per atom, from hcp Tb (space group P6_3/mmc) and N₂ molecules.", "Magnetism: no moments survive from a start with parallel spins. Tb's 4f moment is left out, since its 4f electrons are held in the core.", "Band gap (vdW-DF2): 0.26 eV, indirect, from Γ to X. The least direct gap is 0.57 eV, at X."]}, "run_times": {"this_calculation": ["VASP, vdW-DF2 single point, 3 runs (2 atoms): from 13 s (9×9×9 k-mesh) to 18 s (12×12×12 k-mesh) on 16 vCPUs (Intel Xeon), summing to 45 s.", "The learned potential PET-OMat, finite-difference Hessian to precondition DFT's relaxation (2 atoms): 9 s on 4 vCPUs (Intel Xeon).", "VASP, vdW-DF2 relaxation (2 atoms, 7×7×7 k-mesh, 3 steps): 19 s on 16 vCPUs (Intel Xeon).", "VASP, vdW-DF2 single point with band energies (2 atoms, 9×9×9 k-mesh, bands at 146 k-points): 17 s on 16 vCPUs (Intel Xeon).", "Together these used 22 vCPU-minutes."]}}